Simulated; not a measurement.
{"formula": "C32H26N2O4", "space_group": "P-1", "property": "Bader charges", "method": {"name": "r²SCAN+rVV10, with Bader's analysis of the density", "program": "our DFT code", "known_error": "In our tests on over 100 crystals, our DFT code's and VASP's mean charges of an element differed by 0.01 e in the median, and by about 0.3 e at most, in perchlorates, where our DFT code's match a calculation with all the electrons."}, "notes": ["Sites are numbered by element in the order of the structure's list, and are given only where an element's atoms differ by 0.05 e or more.", "A Bader charge is not an oxidation state: in a salt it's usually smaller, and in an alloy it also counts how the atoms share the space.", "Our own script averages the atoms' charges, and gives any maximum of the density on a bond between two like atoms of a non-metal or metalloid to those atoms."], "caution": "The crystal's structure or ground state is in some doubt; see the notes after the results.", "structure": {"cell": {"a": 4.524, "b": 8.837, "c": 14.185, "alpha": 76.12, "beta": 87, "gamma": 82.92}, "sites": [["C", "2i", 0.0277, 0.0321, 0.0937], ["C", "2i", 0.0618, 0.0605, 0.1848], ["C", "2i", 0.0713, 0.539, 0.3346], ["C", "2i", 0.0775, 0.5878, 0.593], ["C", "2i", 0.1439, 0.722, 0.6358], ["C", "2i", 0.149, 0.4005, 0.8279], ["C", "2i", 0.1942, 0.8738, 0.9734], ["C", "2i", 0.216, 0.9082, 0.0657], ["C", "2i", 0.2726, 0.9701, 0.2489], ["C", "2i", 0.2909, 0.8474, 0.5622], ["C", "2i", 0.3208, 0.2442, 0.7082], ["C", "2i", 0.3744, 0.305, 0.8951], ["C", "2i", 0.3879, 0.752, 0.9503], ["C", "2i", 0.3976, 0.3352, 0.9854], ["C", "2i", 0.4329, 0.8168, 0.1315], ["C", "2i", 0.4578, 0.8491, 0.223], ["H", "2i", 0.0671, 0.2275, 0.3368], ["H", "2i", 0.0699, 0.365, 0.4686], ["H", "2i", 0.0765, 0.8449, 0.793], ["H", "2i", 0.1561, 0.6187, 0.3718], ["H", "2i", 0.1614, 0.8859, 0.4961], ["H", "2i", 0.2521, 0.4869, 0.2945], ["H", "2i", 0.2823, 0.5341, 0.5636], ["H", "2i", 0.2458, 0.4262, 0.007], ["H", "2i", 0.2944, 0.9921, 0.32], ["H", "2i", 0.2854, 0.6764, 0.6992], ["H", "2i", 0.3092, 0.9506, 0.5904], ["H", "2i", 0.3769, 0.7224, 0.881], ["H", "2i", 0.5134, 0.8024, 0.5407], ["O", "2i", 0.0224, 0.493, 0.1515], ["O", "2i", 0.2929, 0.2201, 0.6279], ["N", "2i", 0.1392, 0.365, 0.7374]], "relaxed_in": "r²SCAN+rVV10", "starting_structure": "a measured one from the Crystallography Open Database"}, "values": {"mean_charges_e": {"C": 0.2, "H": 0.04, "O": -1.21, "N": -1.27}, "charges_of_unlike_sites_e": {"C1": -0.01, "C2": -0.01, "C3": 0.32, "C4": 0.02, "C5": 0.04, "C6": 1.44, "C7": -0.01, "C8": -0.01, "C9": -0.01, "C10": -0.02, "C11": 1.44, "C12": -0.02, "C13": -0.01, "C14": 0.0, "C15": -0.01, "C16": -0.02, "H1": -0.02, "H2": 0.04, "H3": 0.08, "H4": 0.06, "H5": 0.01, "H6": 0.06, "H7": 0.0, "H8": 0.13, "H9": 0.1, "H10": -0.03, "H11": 0.02, "H12": 0.07, "H13": 0.02}, "mean_basin_volumes_Å3": {"C": 8.9, "H": 6.4, "O": 17.8, "N": 10.8}}, "ground_state": {"method": "r²SCAN+rVV10", "program": "our DFT code", "energy_above_hull_meV_per_atom": 130, "magnetic_order": "none"}, "notes_on_the_results": {"notes": ["The remaining notes are on the crystal's structure and ground state.", "In our tests on crystals of molecules, so narrow a gap in r²SCAN+rVV10 was typically 25 to 40% narrower than HSE06's, which may itself be too narrow."]}, "run_times": {"this_property": ["Our DFT code, r²SCAN+rVV10 single point with Bader charges (64 atoms, 80 k-points): 48 s on 16 vCPUs (Intel Xeon)."]}}